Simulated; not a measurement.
{"formula": "Na3Cr2USe6", "space_group": "C2/m", "property": "electric field gradients and quadrupole couplings", "method": {"name": "r²SCAN", "program": "dft", "known_error": "In our tests on 74 crystals, none a known magnet or with a U, 83 quadrupole couplings lay typically 10% from the measured ones, but small ones can be far off, and in four salts with nearly degenerate d orbitals Fe's Mössbauer splittings were mostly 1.6 to 3 times too large."}, "notes": ["The gradients are for atoms at rest. Vzz is the tensor's principal value of largest size. A coupling is the size of eQVzz/h, for the isotope's tabulated quadrupole moment Q (Stone, IAEA, INDC(NDS)-0833, 2021). A site's number counts its element's sites in the structure's order.", "Spin–orbit coupling is left out, which can move the gradients at and beside U. In our tests it moved some heavy elements' by next to nothing, and Bi's in Bi₂Se₃ by over half.", "The gradients are those of the magnetic state, whose order, uneven filling of the orbitals or slight distortion can give a site a gradient or an asymmetry that the structure's symmetry forbids. Where it makes a site's atoms differ, the largest is given. An NQR line leaves out the hyperfine field of that order, which would split it.", "The remaining notes are on the crystal's structure and ground state.", "A partly filled 5f shell has several states in r²SCAN, and a calculation can end in one that is up to 0.1 eV per atom above the lowest, with another gap and another ranking of the magnetic orders.", "The ground state's moments on uranium are the spins alone, without the orbital moments that spin–orbit coupling brings. The real moments on uranium, and their order, may be quite different, or they may vanish.", "r²SCAN puts the filled 5f levels of uranium too high and the empty ones too low, which can close a gap, and then makes its magnetic order unreliable.", "r²SCAN can give a metal moments that are too large, or that the real one lacks, and can choose the wrong order.", "r²SCAN puts the magnetic metals Cr, Fe and Co too low in energy beside many of their compounds, so this crystal's energy above the hull may be too high."], "caution": "Some of these results are doubtful; see the notes after them.", "values": {"sites": {"Na1": {"Vzz_1e21_V_per_m2": -0.84, "asymmetry": 0.18, "Vzz_axis": "towards a neighbouring Se", "isotope": "23Na", "quadrupole_coupling_size_MHz": 2.11, "highest_NQR_line_MHz": 1.06}, "Na2": {"Vzz_1e21_V_per_m2": -0.5, "asymmetry": 0.83, "Vzz_axis": "at 41° to its shortest bond (to Se)", "isotope": "23Na", "quadrupole_coupling_size_MHz": 1.25, "highest_NQR_line_MHz": 0.696}, "Cr": {"Vzz_1e21_V_per_m2": -0.36, "asymmetry": 0.11, "isotope": "53Cr", "quadrupole_coupling_size_MHz": 1.3, "highest_NQR_line_MHz": 0.652}, "U": {"Vzz_1e21_V_per_m2": null}, "Se1": {"Vzz_1e21_V_per_m2": -13.2, "asymmetry": 0.2}, "Se2": {"Vzz_1e21_V_per_m2": -13.5, "asymmetry": 0.22}}}, "structure": {"cell": {"a": 6.749, "b": 11.69, "c": 7.293, "beta": 108.13}, "sites": [["Na", "2a", 0, 0, 0], ["Na", "4g", 0, 0.3391, 0], ["Cr", "4h", 0, 0.1673, 0.5], ["U", "2d", 0, 0.5, 0.5], ["Se", "4i", 0.2132, 0, 0.7162], ["Se", "8j", 0.2522, 0.3204, 0.7162]], "relaxed_in": "r²SCAN", "starting_structure": "a calculated one from the Alexandria database"}, "ground_state": {"method": "r²SCAN", "program": "dft", "energy_above_hull_meV_per_atom": 17, "magnetic_order": "ferromagnetic", "kind_of_order_is_decided_in_this_method": false}, "notes_on_the_results": {"notes": ["In 10²¹ V/m², Vzz comes out as +2.23 (asymmetry 0.41) at U. That isn't given as a value, since the f shell may be partly filled, and this calculation can't be relied on for which of its orbitals are filled.", "At Cr, Se1 and Se2, a coarser mesh of k-points may change the gradient by up to a quarter, or by 0.04 × 10²¹ V/m² where it is small.", "Where the asymmetry is near 1, Vzz's sign and axis say little.", "The remaining notes are on the crystal's structure and ground state.", "The magnetic order is undecided, since the lowest states are too close to rank with confidence.", "The ground state's bands, in r²SCAN, touch or overlap only slightly, and that functional can close a real gap.", "Spin–orbit coupling takes the ground state's density of states at the Fermi level from 0.09 to 0.12 per eV per atom."]}, "run_times": {"this_property": ["r²SCAN single point with electric field gradients, 2 runs (12 atoms, spin-polarised): 2.7 min (360 k-points) and 7.0 min (800 k-points) on 16 vCPUs (Intel Xeon)."]}}